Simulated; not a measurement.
{"formula": "Ce4SiBr6", "space_group": "Pbam", "property": "orbital make-up of the electronic states", "method": {"name": "r²SCAN+U (U = 1 eV on Ce), with Löwdin's projections of the states", "program": "dft", "known_error": "We haven't tested it with a U on an f shell, and without a U another choice of orbitals often changes a share by 10 to 60% of itself, and typically moves a centre by 0.1 eV, or by 0.3 for an early metal's d and 0.7 for a metal's p."}, "notes": ["The DFT code projects the states on free atoms' orbitals, made orthogonal by Löwdin's method, and our own script averages over energy, so counts and shares are approximate.", "A shell's centre is the mean energy of the middle 80% of its filled states, over all its element's atoms, and its marks are the means around their 10% and 90% points. Its count includes its share of the bonds, so a formally empty shell has one too.", "Energies are from the Fermi level, and states are counted down to −12 eV, or −17 for Ce 5d, Si 3p and Br 4p. A shell may have gaps between its marks, so its centre is a mean and needn't be a level. Weight in a distant band can pull a mark far out, and the centre too.", "The U lowers the filled states of the shell that it acts on and raises the empty ones, so these figures depend on its size.", "Densities of states are of both spins, and are converged to about 5%, except beside narrow peaks and in dips. Those at the Fermi level are averaged over about 0.1 eV, so beside a steep edge they take in its tail.", "The rest of the states lies in shells that aren't named, such as most elements' outer s, or in no orbital, as between the atoms. Most metals' empty p shells aren't projected on, so their neighbours' counts and shares take in part of that weight.", "The d shell of Ce is wide enough to take in part of the neighbours' states, so its weight in the filled states and at the Fermi level can be too high.", "These states are calculated without spin–orbit coupling, which would split Br 4p and Ce 4f.", "The remaining notes are on the crystal's structure and ground state.", "r²SCAN+U can choose the wrong magnetic order, or give one to a crystal that really has none."], "caution": "The crystal's structure or ground state is in some doubt; see the notes after the results.", "structure": {"cell": {"a": 13.811, "b": 14.631, "c": 4.298}, "sites": [["Ce", "4g", 0.1195, 0.1614, 0], ["Ce", "4h", 0.1198, 0.9207, 0.5], ["Si", "2a", 0, 0, 0], ["Br", "4g", 0.2457, 0.3359, 0], ["Br", "4h", -0.0014, 0.7449, 0.5], ["Br", "4h", 0.2468, 0.5889, 0.5]], "relaxed_in": "r²SCAN+U (U = 1 eV on Ce)", "starting_structure": "a guess, made by putting other elements into another crystal's structure, and relaxing or resizing it with learned potentials"}, "values": {"filled_shells": {"Ce 5d": {"electrons_per_atom": 1.9, "centre_eV": -3.16, "lower_mark_eV": null, "upper_mark_eV": -0.2}, "Ce 4f": {"electrons_per_atom": 1.2, "centre_eV": -1.4, "lower_mark_eV": -2.3, "upper_mark_eV": -1.1}, "Si 3p": {"electrons_per_atom": 3.0, "centre_eV": -1.7, "lower_mark_eV": -2.1, "upper_mark_eV": -1.4}, "Br 4p": {"electrons_per_atom": 5.3, "centre_eV": -4.88, "lower_mark_eV": -5.5, "upper_mark_eV": -4.2}}, "states_at_the_fermi_level_per_eV_per_atom": 0.31, "mean_states_per_eV_per_atom_in_ranges_from_the_fermi_level": {"−1.5 to 0 eV": 0.34, "−0.3 to 0 eV": 0.49, "0 to 0.3 eV": 0.28, "0 to 1.5 eV": 1.93}, "shares_at_the_fermi_level_percent": {"Ce 5d": 79, "Ce 4f": 12, "Br 4p": 4, "Si 3p": 1, "the rest": 3}, "states_at_the_fermi_level_per_eV_per_atom_of_its_element": {"Ce 5d": 0.67, "Ce 4f": 0.1, "Si 3p": 0.031, "Br 4p": 0.025}}, "ground_state": {"method": "r²SCAN+U", "program": "dft", "energy_above_hull_meV_per_atom": 0, "magnetic_order": "antiferromagnetic"}, "notes_on_the_results": {"notes": ["Part of Ce 5d lies far down, among the s bands, which pull its lower mark down to −7.9 eV, so that isn't given as a value.", "Within 1.5 eV of the Fermi level the density of states, per eV and atom and averaged over about 0.1 eV, is highest (6.38) at the upper end of that range. Unaveraged, it is under 0.002, as in a gap or a very light band, from about −1.16 to −0.41 eV.", "The remaining notes are on the crystal's structure and ground state.", "In its magnetic order, a distortion shifts atoms by up to 0.02 Å, which is averaged out in the structure that is given.", "The electrons with a U may settle in several states, and this is the lowest that a search found in this cell.", "The crystal comes out as a metal with its U, which suits insulators: a U favours moments, and an order of charges or orbitals that would open a gap can be missed."]}, "run_times": {"this_property": ["r²SCAN+U single point with density of states, with its SCF unconverged (44 atoms, 36 k-points, 200-point k-mesh for the density of states, spin-polarised): 24 min on 16 vCPUs (Intel Xeon).", "r²SCAN+U single point with density of states (44 atoms, 36 k-points, 200-point k-mesh for the density of states, spin-polarised): 45 min on 32 vCPUs (Intel Xeon).", "Together these used 30 vCPU-hours."]}}